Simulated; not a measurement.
{"film": "Cu", "face": "Cu(111)", "precursor": "Cu(hfac)(vtms)", "co_reactants": ["(CH3)3CNH2"], "abbreviations": {"vtms": "vinyltrimethylsilane, SiC5H12", "Hhfac": "hexafluoroacetylacetone (enol), C5H2O2F6", "hfac": "hexafluoroacetylacetonate, C5HO2F6"}, "about": "A calculated cycle of thermal atomic layer deposition (ALD), in growth on one face of the film itself, so it says nothing of nucleation on another material. Its values are calculated, and use a measurement only where they say so. The precursor and the process may never have been tried, and volatility wasn't calculated. * marks an adsorbed species, (g) a gas and (s) a solid. Formulas show which atoms are joined, and no multiple bonds.", "caveat": "In rev-vdW-DF2's tests of this slab with Cl, CO and an adatom, a finer k-mesh than the energies' moved an energy of adsorption by up to 0.02 eV (1.4%), a wider cell (where the site was the same) by 0.03 eV (2.2%), and more held layers by 0.04 eV (3.0%), where the percentages are of those energies' mean size.", "series": ["Thermal ALD on Cu(111) with (CH3)3CNH2, in which the metal's precursor changes", "Thermal ALD on Cu(111) from Cu(hfac)(vtms), in which the co-reactant changes", "Thermal ALD from Cu(hfac)(vtms) and (CH3)3CNH2, in which the film or its face changes"], "method": {"slab": "The slab was cut from the crystal at rev-vdW-DF2's lattice (a = 3.608 Å), and is 6.2 Å thick, with its lowest 50% of atoms held.", "dft": "Plane-wave PAW DFT in our DFT code. Each adsorbed fragment and each step was calculated alone on a slab about 11 to 14 Å wide. Learned potentials proposed poses and paths, and rev-vdW-DF2 gave the structures and the adsorbates' harmonic vibrations. r²SCAN+rVV10, optB88-vdW and RPBE are single points on those. optB88-vdW is close kin to rev-vdW-DF2, so their agreement shows little. RPBE has no dispersion, and can leave a molecule unbound on those structures, which acts as a false barrier to its landing, so its kinetics means little for bulky precursors.", "network": "The steps were listed by rule: the loss of each ligand, the scissions of small fragments, chosen transfers of H and of ligands, and the ways to volatile products. A step outside that list may be faster. A metal complex or silane that any of our cycles doses is taken only in the pose in which it lands, even where a step makes it on the face. Some have a form that is lower by 0.2 to about 2 eV, so such a step can be far too slow. A larger ligand breaks down only by the one or two routes that a rough search with the learned potential PET-MAD found easiest, and takes H in one order. That choice matters: for one Ru precursor, adding other cycles' carbon fragments cut the growth 7 to 600 times, and the precursor's own deposition thousands of times.", "rates": "Harmonic transition-state theory, on the adsorbates' own modes less a saddle's lowest, with those under 50 cm⁻¹ raised to that, and ideal gases with their full entropy. There's no tunnelling, and equivalent paths count once. Diffusion and a molecule's landing in its adsorbed state are assumed to have no barrier. An atom joins or leaves a solid, with no barrier, as a bare adatom. On a flat face a lone one usually lies well above the solid, so the last ligand may leave more easily at a real step or island. A metal atom can also do so with one of the face's O, as at a kink, and in a further run with one halogen. Either can give etching, which may or may not be real. Where DFT's layers of a compound film's own elements, or of Al or Zn, gather into islands, atoms also pass straight between those and the solids, which can speed etching as well as growth, though a step's values are a lone adatom's. Other atoms first have to leave theirs.", "simulation": "Our own mean-field rate equations, with 15 sites a nm² and nothing fitted to measurements, ran from the clean face for up to 100 cycles. Residues can go on building up for thousands, so even a growth that isn't marked as still changing may later fall, or stop. By-products never return, one with a metal, Si or B but no C or H leaves no faster than its vapour pressure in that functional allows (where it isn't also a reactant, and the calculated solids and 100 Pa of O2 can make it up; RPBE's is often many powers of ten above the others', and can give false etching), and the face keeps its structure. In a cycle, residues stay on top and block the face, and a solid that their chemical potentials favour is only noted. The precursor was also run by itself, on the steps that all its cycles on this face share, and once more with its metal's carbides, nitrides, oxides and phosphides free to grow and one atomic layer of the film within reach. Any carbon of its own can also become graphite, with no barrier, in a third such run, and in no other. In those three its own O, and its N except on a nitride, are crowded as its other fragments are. No other solid has a surface of its own, so the model can miss the growth of an oxide that ends a real window. The cycles ended sooner only where they repeated exactly, or were very slow to integrate. Any others are marked as still changing if their deposit varied by over 5% plus 0.005 atoms a nm² in the last 30, unless they swing. A swing's mean can depend on the time steps. Bare foreign adatoms that are under 1e-20 a site name no solid, unless the face also holds islands of them, or bare carbon chains.", "crowding": "A fragment's binding weakens as in DFT's layers of it, or of one with the same two or more atoms other than H, and steeply beyond the densest, which a small cell can make too sharp for a large ligand. Any other, and NH3, is raised by the layer's spreading pressure times its van der Waals footprint, and if it's volatile by at most its binding. Any attraction in DFT's layers is left out, unless single atoms gather into islands. A gas with a calculated vapour pressure counts as volatile above 1e-4 Pa, a sharp switch that can itself start or stop the growth. Only this cycle's own layers lend their curves, so another cycle on this face may crowd the same fragment differently. A molecule that may lie on top of the layer takes almost no room, so one that evaporates slowly can pile up past a layer. A metal complex's saddle is raised as its reactants are, and any other by the mean of its two sides. There are no hydrogen bonds between unlike species, so NH3 and H2O are hindered too much. In 5678 of our rev-vdW-DF2 calculations of a fragment or a saddle in a layer of another, made after this rule was chosen, the mean rise was 0.52 eV, and 0.80 eV by this rule, whose mean error was 0.50 eV (77% of the rises' mean size). 40% of those layers were of O, CO, Cl or F, and 75% on pure metals. A full layer can jam, since a step's products need their whole size in it, which can give a false lack of growth. Growth can be very sensitive to those sizes: making one residue 7% smaller cut one cycle's a hundredfold, and giving fragments that differ only in H their own sizes, in place of one, moved some onsets by over 200 K, in several functionals alike. The model also assumes that H crowds only H, that bare metal atoms crowd only each other, that a co-reactant's own O, N, halogen, Si, B, Al or Zn species crowd only each other (but for O beside a halide or oxide precursor), and that all the rest crowd each other. In DFT's layers those groups do crowd each other. The assumption stands in for a real layer's defects and for reactions on top of it, so the groups' amounts can add up to more than a real face holds. One further run has a single group. Where a layer was calculated in two cells, and its lone fragment binds more strongly in the wider one than in the narrower, that gain is left out, as is any smaller repulsion."}, "checks_against_measurements": ["This model missed our pass mark against published processes (70% of each outcome right, and temperatures within 50 K, better than guessing their median and 75% in order). So did an earlier version, whose cases guided its changes. It ran at its own doses, on flat faces, and is fitted to no case, but wasn't built blind to any. Growth counted, self-limited or not, at any temperature that the paper tried, unless one foreign solid stayed favoured. The figures are rev-vdW-DF2's. Its new cases are too few for a pass. Of 6 processes that grew the metal, it grew it in 3, but all of those are just old cases with one more dose. In 6 that grew an oxide or a nitride, it grew no metal, but nothing else either. For 7 precursors, its temperatures of decomposition were a mean 219 K from the published ones (42% of the absolute temperature; +162 K with its sign), or 120 K (23%; +40 K) if their carbon can become graphite, against 85 K for guessing their median. Many of the published ones are only upper bounds, and one is disputed. On the old cases, which are no test of the changes, it grew the metal in 19 of the 24 that did (RPBE in 4, and rev-vdW-DF2 in 2 if every adsorbate crowds every other), and wrongly in 3 of the 11 that didn't. It was off by 78 K (16%; +58 K) in 18 lowest reported temperatures of growth, against 47 K for guessing, and by 267 K (50%; +255 K) in 8 of decomposition, or 126 K (24%; +37 K) with graphite, against 86 K. Temperatures outside 50 to 650 °C count as those ends, and without graphite 9 of the 15 precursors didn't decompose below 650 °C. Most of the processes that grew the metal burn the ligands of Ru, Rh or Ir, and none confirms the model's growth from a chloride, or of a silicide or an aluminide.", "The model also missed our pass mark on published processes for Co, Cu, Ni, Pt, W and four nitrides, with no silicide or aluminide among them. They were listed beforehand, but the model was then changed after runs on closely related cycles, and a few weren't calculated. In rev-vdW-DF2 it grew the metal in 13 of 15 that did (7 if every adsorbate crowds every other, and 4 in RPBE), though two of those were only a Cu precursor's own decomposition. The count stayed at 13 until more of nitrogen's steps were added, which made it 14, but that came after these results had been seen, so the gain is no test. It grew the metal in just 2 of 12 more that had been set aside as poorer tests. It grew a conducting nitride in 2 of 10 that did, and only from 450 °C. Of 28 that gave an oxide, another nitride or nothing, it wrongly grew the conductor in 11 (4 with that crowding), and nothing in 14. With O₂ or O₃ as the only co-reactant, all 12 processes of Co, Cu, Ni and W really gave oxides, but it gave the metal in 7. It was off by a mean 122 K (23% of the absolute temperature; +89 K with its sign) in 11 lowest reported temperatures of growth, most of all on the nitrides, against 79 K for guessing their median. In 11 temperatures of decomposition, many only bounds and none on Cu or Ni, it was off by 264 K (51%; +264 K), or 135 K (26%; +84 K) with graphite, against 66 K. Those figures count as 650 °C the 2 that didn't grow below that, and the 7 that didn't decompose (1 with graphite).", "Against the tabulated enthalpies of 26 whole reactions of 12 precursors (halides, carbonyls and RuO₄), for each molecule of precursor, the mean absolute error was 1.57 eV (47% of the mean size) in rev-vdW-DF2, 1.59 (47%) in r²SCAN+rVV10, 1.94 (57%) in optB88-vdW and 1.76 (52%) in RPBE. Every one was too far uphill in every method, so the methods' spread doesn't show this error. VASP repeated three of them in all but RPBE, and was a further 0.05 to 0.36 eV uphill (2% to 13% of the error). In rev-vdW-DF2, 93 differences between them of over 0.3 eV (5.1 on average) were 15% off, and 95% had the right sign. So rev-vdW-DF2 missed our pass mark (0.5 eV and 15%). For 3 that burn two precursors' ligands, the mean absolute error was 5.53 eV (8.9% of the mean size) in rev-vdW-DF2, 4.46 (7.1%) in r²SCAN+rVV10, 5.67 (9.1%) in optB88-vdW and 4.88 (7.8%) in RPBE. So rev-vdW-DF2 missed our pass mark (the same).", "Against 15 barriers of small molecules on Ru, Rh, Ir and NiAl, derived from measurements (three are those of functionals that match molecular beams, one of them RPBE), the mean absolute error was 0.41 eV (46% of the mean size) in rev-vdW-DF2, 0.50 (55%) in r²SCAN+rVV10, 0.35 (39%) in optB88-vdW and 0.16 (18%) in RPBE. On average rev-vdW-DF2 put the 7 from the gas 0.56 eV (77%) too low, the 5 splittings on the surface 0.29 eV (31%) too low and the 3 recombinations 0.28 eV (22%) too high. In rev-vdW-DF2, 29 differences between them of over 0.2 eV (0.87 on average) were 58% off, and 86% had the right sign. So rev-vdW-DF2 missed our pass mark (0.2 eV and 25%, with differences under 50% off and 85% right in sign). RPBE met it. Trends between faces are barely tested. No measured case had a halogen, a precursor or a large ligand, or was on Mo or a silicide.", "Against 9 binding energies of H, O and small molecules on Ru, Rh and Ir, derived from measurements, the mean absolute error was 0.33 eV (29% of the mean size) in rev-vdW-DF2, 0.49 (43%) in r²SCAN+rVV10, 0.33 (29%) in optB88-vdW and 0.29 (25%) in RPBE. In rev-vdW-DF2, all of them were too strong. RPBE's error is mostly that of NH₃ and two alkanes, which it binds too weakly or not at all. So rev-vdW-DF2 missed our pass mark (0.2 eV and 25%, with differences under 50% off and 85% right in sign). Trends between faces are barely tested. No measured case had a halogen, a precursor or a large ligand, or was on Mo or a compound."], "this_network": {"fragments": 122, "steps": {"with a saddle": 184, "with no saddle on their lowest proposed path": 1, "with an estimated top": 3, "dropped, since a fragment of theirs falls apart by itself": 1}, "layers": 20}, "how_steps_are_given": "All are for the bare face, and count from reactants that lie apart, so crowding changes them. A rate is the constant times each reactant's coverage, and a landing's is for one site at its dose's pressure. The lists of fastest steps rank only scissions, chosen transfers and desorption, and not additions or most other reverse steps, which may be faster.", "cycle": {"simulation": "rev-vdW-DF2's at 400 °C", "outcome": "no growth of Cu, with solid C favoured", "route": "A closed route for one unit of film, which doesn't run at any useful rate. It's pieced together from the commonest steps in any of that simulation's cycles, with a preference for taking up a co-reactant and for ordinary by-products.", "net": {"reaction": "Cu(hfac)(vtms)(g) + 3/2 (CH3)3CNH2(g) → Cu(s) + 1/2 Hhfac(g) + vtms(g) + 3/2 CH3C(CH2)CH3(g) + 3/2 HCN(g) + CO(g) + 3 HF(g)", "electronic energy, and free energy at 200, 300 and 400 °C with each gas at 1 bar, in eV": {"rev-vdW-DF2": [3.7, -1.43, -2.4, -3.36], "r²SCAN+rVV10": [4.33, -0.81, -1.77, -2.73], "optB88-vdW": [3.58, -1.55, -2.52, -3.48], "RPBE": [2.27, -2.87, -3.83, -4.79]}, "by_other_methods": {"about": "Enthalpy at 298 K, partly from measurement. The gases and the solid's free atoms are in each method, in Gaussians, with rev-vdW-DF2's vibrations. It has no spin–orbit coupling, whose lowering of a heavy atom would put deposition further downhill. No rate or simulation uses it. Against the tabulated enthalpies of 12 reductions of gaseous halides and oxides by H₂, the mean absolute error was 0.46 eV (20% of the mean size) in ωB97M-V, 0.55 (23%) in ωB97M(2) and 0.35 (15%) in CCSD(T). So ωB97M-V missed our pass mark (0.5 eV and 15%). On the 26 reactions by which the slabs' methods were checked, the mean absolute error was 0.72 eV (21% of the mean size) in ωB97M-V, 0.85 (25%) in ωB97M(2) and 0.32 (9.4%) in CCSD(T). On the 3 that burn ligands, the mean absolute error was 1.68 eV (2.7% of the mean size) in ωB97M-V, 1.68 (2.7%) in ωB97M(2) and 0.32 (2.1%) in CCSD(T) (on the 1 that gave a value). No scored case had Rh or Ir.", "enthalpy_at_25_°C_eV": {"CCSD(T)": 2.69, "ωB97M-V": 2.76, "ωB97M(2)": 2.93}}}, "doses": [{"dose": "Cu(hfac)(vtms)", "sum": "Cu(hfac)(vtms)(g) + 3/2 NH* → Cu(s) + 1/2 Hhfac(g) + vtms(g) + 3/2 HCN(g) + CO(g) + 3 F*", "steps": [{"step": "Cu(hfac)(vtms)(g) → Cu(hfac)(vtms)*", "rev-vdW-DF2": [-1.21, 0.0, 3.6, 3.6, 3.5], "r²SCAN+rVV10": [-1.69, 0.0, 3.6, 3.6, 3.5], "optB88-vdW": [-1.57, 0.0, 3.6, 3.6, 3.5], "RPBE": [0.81, 0.81, -10.1, -8.4, -7.2]}, {"step": "Cu(hfac)(vtms)* → Cu(vtms)* + hfac*", "rev-vdW-DF2": [0.3, 0.3, 10.7, 11.3, 11.7], "r²SCAN+rVV10": [0.18, 0.18, 11.9, 12.1, 12.2], "optB88-vdW": [0.41, 0.41, 9.4, 10.3, 10.9], "RPBE": [0.07, 0.07, 12.7, 12.7, 12.8], "bonds_at_the_saddle": "Cu–O 2.42 Å", "log10_prefactor": 13.9}, {"step": "hfac* → CF2C(O)CHC(CF3)O* + F*", "times": "1/2", "rev-vdW-DF2": [0.14, 0.92, 3.3, 4.9, 6.0], "r²SCAN+rVV10": [-0.16, 0.85, 4.0, 5.5, 6.5], "optB88-vdW": [0.12, 0.87, 3.8, 5.3, 6.4], "RPBE": [0.69, 1.33, -1.2, 1.2, 2.9], "bonds_at_the_saddle": "C–F 1.93 Å", "log10_prefactor": 13.0}, {"step": "CF2C(O)CHC(CF3)O* → CF2C(O)CHC(CF2)O* + F*", "times": "1/2", "rev-vdW-DF2": [0.28, 0.85, 4.4, 5.9, 7.0], "r²SCAN+rVV10": [-0.02, 0.84, 4.4, 5.9, 7.0], "optB88-vdW": [0.25, 0.81, 4.8, 6.2, 7.3], "RPBE": [0.7, 1.07, 2.0, 3.9, 5.3], "bonds_at_the_saddle": "C–F 1.96 Å", "log10_prefactor": 13.3}, {"step": "CF2C(O)CHC(CF2)O* → CF2C(O)CHC(CF)O* + F*", "times": "1/2", "rev-vdW-DF2": [0.34, 0.98, 3.4, 5.2, 6.4], "r²SCAN+rVV10": [0.24, 0.93, 4.0, 5.7, 6.8], "optB88-vdW": [0.33, 0.94, 3.9, 5.6, 6.8], "RPBE": [0.31, 1.06, 2.6, 4.5, 5.9], "bonds_at_the_saddle": "C–F 2.38 Å", "log10_prefactor": 13.8}, {"step": "CF2C(O)CHC(CF)O* → CC(O)CHC(CF2)O* + F*", "times": "1/2", "rev-vdW-DF2": [-0.28, 0.65, 7.1, 8.3, 9.1], "r²SCAN+rVV10": [-0.49, 0.6, 7.6, 8.7, 9.4], "optB88-vdW": [-0.3, 0.61, 7.5, 8.6, 9.4], "RPBE": [-0.17, 0.65, 7.1, 8.2, 9.1], "bonds_at_the_saddle": "C–F 2.14 Å", "log10_prefactor": 14.0}, {"step": "Cu(vtms)* → Cu* + vtms*", "note": "Its top is the highest of several saddles.", "rev-vdW-DF2": [0.73, 0.81, 4.4, 5.9, 7.0], "r²SCAN+rVV10": [0.72, 0.84, 4.2, 5.7, 6.8], "optB88-vdW": [0.73, 0.79, 4.7, 6.2, 7.2], "RPBE": [1.13, 1.13, 0.9, 3.1, 4.6], "bonds_at_the_saddle": "Cu–C 3.09 Å", "log10_prefactor": 13.1}, {"step": "CC(O)CHC(CF2)O* → CHC(CF2)O* + CCO*", "times": "1/2", "rev-vdW-DF2": [-0.22, 0.79, 5.4, 6.8, 7.9], "r²SCAN+rVV10": [-0.25, 0.73, 6.1, 7.4, 8.3], "optB88-vdW": [-0.23, 0.81, 5.2, 6.7, 7.7], "RPBE": [-0.57, 0.84, 4.9, 6.4, 7.5], "bonds_at_the_saddle": "C–C 2.06 Å", "log10_prefactor": 13.8}, {"step": "vtms* → vtms(g)", "rev-vdW-DF2": [0.59, 0.59, 11.5, 12.5, 13.1], "r²SCAN+rVV10": [0.9, 0.9, 8.2, 9.7, 10.8], "optB88-vdW": [0.66, 0.66, 10.7, 11.8, 12.6], "RPBE": [-0.61, 0.0, 13.0, 13.1, 13.1], "log10_prefactor": 17.7}, {"step": "CHC(CF2)O* → CHC(CF)O* + F*", "times": "1/2", "rev-vdW-DF2": [-0.01, 0.57, 7.7, 8.6, 9.3], "r²SCAN+rVV10": [-0.27, 0.47, 8.7, 9.5, 10.1], "optB88-vdW": [-0.01, 0.54, 8.0, 8.9, 9.5], "RPBE": [0.15, 0.67, 6.6, 7.8, 8.6], "bonds_at_the_saddle": "C–F 2.17 Å", "log10_prefactor": 13.7}, {"step": "CHC(CF)O* → CHC(C)O* + F*", "times": "1/2", "rev-vdW-DF2": [0.05, 0.92, 3.9, 5.6, 6.8], "r²SCAN+rVV10": [-0.2, 0.9, 4.1, 5.8, 6.9], "optB88-vdW": [0.03, 0.89, 4.3, 5.9, 7.0], "RPBE": [0.19, 1.0, 3.1, 4.9, 6.2], "bonds_at_the_saddle": "C–F 2.03 Å", "log10_prefactor": 13.7}, {"step": "CHC(C)O* → CCO* + CH*", "times": "1/2", "rev-vdW-DF2": [-0.78, 0.61, 7.2, 8.3, 9.1], "r²SCAN+rVV10": [-0.88, 0.66, 6.7, 7.9, 8.8], "optB88-vdW": [-0.84, 0.59, 7.4, 8.5, 9.3], "RPBE": [-0.88, 0.56, 7.8, 8.8, 9.5], "bonds_at_the_saddle": "C–C 1.91 Å", "log10_prefactor": 13.7}, {"step": "NH* → H* + N*", "times": "3/2", "rev-vdW-DF2": [1.24, 2.1, -7.5, -3.9, -1.3], "r²SCAN+rVV10": [1.18, 2.16, -8.1, -4.4, -1.7], "optB88-vdW": [1.27, 2.15, -8.1, -4.3, -1.7], "RPBE": [1.27, 2.13, -7.8, -4.1, -1.5], "bonds_at_the_saddle": "N–H 1.69 Å", "log10_prefactor": 14.6}, {"step": "hfac* + H* → Hhfac*", "times": "1/2", "rev-vdW-DF2": [0.1, 0.88, 4.4, 6.0, 7.1], "r²SCAN+rVV10": [0.54, 1.17, 1.4, 3.5, 5.0], "optB88-vdW": [0.1, 0.91, 4.1, 5.8, 6.9], "RPBE": [-0.38, 0.68, 6.5, 7.8, 8.6], "bonds_at_the_saddle": "O–H 1.37 Å", "log10_prefactor": 13.7}, {"step": "Hhfac* → Hhfac(g)", "times": "1/2", "rev-vdW-DF2": [0.47, 0.47, 12.9, 13.1, 13.1], "r²SCAN+rVV10": [0.67, 0.67, 10.7, 11.8, 12.5], "optB88-vdW": [0.66, 0.66, 10.8, 11.9, 12.6], "RPBE": [-0.35, 0.0, 13.0, 13.1, 13.1], "log10_prefactor": 17.2}, {"step": "CCO* + H* → CHCO*", "rev-vdW-DF2": [0.02, 0.92, 4.1, 5.8, 6.9], "r²SCAN+rVV10": [0.14, 1.01, 3.1, 5.0, 6.2], "optB88-vdW": [-0.03, 0.96, 3.7, 5.4, 6.7], "RPBE": [-0.02, 0.93, 4.0, 5.7, 6.9], "bonds_at_the_saddle": "C–H 1.68 Å", "log10_prefactor": 13.9}, {"step": "CHCO* → CO* + CH*", "rev-vdW-DF2": [0.67, 1.33, -1.3, 1.0, 2.7], "r²SCAN+rVV10": [0.59, 1.29, -1.0, 1.3, 3.0], "optB88-vdW": [0.73, 1.4, -2.1, 0.4, 2.2], "RPBE": [0.79, 1.49, -3.0, -0.4, 1.5], "bonds_at_the_saddle": "C–C 1.99 Å", "log10_prefactor": 12.7}, {"step": "CO* → CO(g)", "rev-vdW-DF2": [0.93, 0.93, 6.4, 7.9, 9.0], "r²SCAN+rVV10": [1.14, 1.14, 4.1, 6.1, 7.4], "optB88-vdW": [0.86, 0.86, 7.1, 8.5, 9.5], "RPBE": [0.47, 0.47, 11.2, 11.9, 12.4], "log10_prefactor": 16.1}, {"step": "CH* + N* → HCN*", "times": "3/2", "rev-vdW-DF2": [-1.71, 0.59, 6.8, 7.9, 8.7], "r²SCAN+rVV10": [-1.46, 0.68, 5.8, 7.1, 8.0], "optB88-vdW": [-1.82, 0.58, 6.8, 7.9, 8.7], "RPBE": [-2.03, 0.6, 6.7, 7.8, 8.6], "bonds_at_the_saddle": "C–N 2.20 Å", "log10_prefactor": 13.1}, {"step": "HCN* → HCN(g)", "times": "3/2", "rev-vdW-DF2": [0.36, 0.36, 11.5, 12.1, 12.4], "r²SCAN+rVV10": [0.53, 0.53, 9.8, 10.7, 11.2], "optB88-vdW": [0.37, 0.37, 11.5, 12.0, 12.4], "RPBE": [-0.1, 0.0, 13.0, 13.1, 13.1], "log10_prefactor": 15.3}, {"step": "Cu* → Cu(s)", "reaction_energy_eV": {"rev-vdW-DF2": -0.81, "r²SCAN+rVV10": -0.97, "optB88-vdW": -0.76, "RPBE": -0.7}}]}, {"dose": "(CH3)3CNH2", "sum": "3/2 (CH3)3CNH2(g) + 3 F* → 3/2 CH3C(CH2)CH3(g) + 3 HF(g) + 3/2 NH*", "steps": [{"step": "(CH3)3CNH2(g) → (CH3)3CNH2*", "times": "3/2", "rev-vdW-DF2": [-0.9, 0.0, 5.0, 4.9, 4.9], "r²SCAN+rVV10": [-1.12, 0.0, 5.0, 4.9, 4.9], "optB88-vdW": [-0.99, 0.0, 5.0, 4.9, 4.9], "RPBE": [0.03, 0.03, -0.1, 0.2, 0.5]}, {"step": "(CH3)3CNH2* → CH3C(CH2)(CH3)NH2* + H*", "times": "3/2", "rev-vdW-DF2": [0.83, 1.48, -1.8, 0.7, 2.4], "r²SCAN+rVV10": [0.67, 1.42, -1.1, 1.3, 2.9], "optB88-vdW": [0.89, 1.58, -2.8, -0.2, 1.7], "RPBE": [1.1, 1.77, -4.9, -1.9, 0.2], "bonds_at_the_saddle": "C–H 1.77 Å", "log10_prefactor": 13.7}, {"step": "CH3C(CH2)(CH3)NH2* → CH3C(CH2)CH3* + NH2*", "times": "3/2", "rev-vdW-DF2": [0.12, 1.14, 3.2, 5.3, 6.7], "r²SCAN+rVV10": [0.04, 1.2, 2.6, 4.7, 6.2], "optB88-vdW": [0.06, 1.07, 4.0, 5.9, 7.2], "RPBE": [0.06, 1.01, 4.6, 6.4, 7.7], "bonds_at_the_saddle": "C–N 2.39 Å", "log10_prefactor": 15.3}, {"step": "CH3C(CH2)CH3* → CH3C(CH2)CH3(g)", "times": "3/2", "rev-vdW-DF2": [0.52, 0.52, 10.9, 11.7, 12.2], "r²SCAN+rVV10": [0.72, 0.72, 8.7, 9.9, 10.7], "optB88-vdW": [0.6, 0.6, 10.0, 10.9, 11.6], "RPBE": [-0.34, 0.0, 13.0, 13.1, 13.1], "log10_prefactor": 16.2}, {"step": "NH2* → NH* + H*", "times": "3/2", "rev-vdW-DF2": [0.41, 1.43, -0.4, 2.0, 3.6], "r²SCAN+rVV10": [0.29, 1.42, -0.2, 2.1, 3.7], "optB88-vdW": [0.45, 1.49, -1.1, 1.4, 3.1], "RPBE": [0.52, 1.57, -1.9, 0.7, 2.6], "bonds_at_the_saddle": "N–H 1.62 Å", "log10_prefactor": 14.5}, {"step": "F* + H* → HF*", "times": "3", "rev-vdW-DF2": [0.23, 1.08, 2.9, 4.8, 6.2], "r²SCAN+rVV10": [0.61, 1.38, -0.3, 2.2, 4.0], "optB88-vdW": [0.25, 1.1, 2.7, 4.7, 6.1], "RPBE": [-0.12, 0.96, 4.2, 5.9, 7.2], "bonds_at_the_saddle": "F–H 1.49 Å", "log10_prefactor": 14.4}, {"step": "HF* → HF(g)", "times": "3", "rev-vdW-DF2": [0.15, 0.15, 11.9, 12.1, 12.2], "r²SCAN+rVV10": [0.2, 0.2, 11.4, 11.6, 11.8], "optB88-vdW": [0.17, 0.17, 11.7, 11.9, 12.0], "RPBE": [0.02, 0.02, 13.0, 13.1, 13.1], "log10_prefactor": 13.4}]}]}, "competing_reactions": {"fastest_steps_of_each_reactant_and_ligand": {"Cu(hfac)(vtms)*": [{"step": "Cu(hfac)(vtms)* → Cu(vtms)* + hfac*", "values": "as above"}, {"step": "Cu(hfac)(vtms)* → Cu(hfac)(vtms)(g)", "rev-vdW-DF2": [1.21, 1.21, 5.1, 7.3, 8.7], "r²SCAN+rVV10": [1.69, 1.69, 0.1, 3.1, 5.2], "optB88-vdW": [1.57, 1.57, 1.3, 4.1, 6.0], "RPBE": [-0.81, 0.0, 13.0, 13.1, 13.1], "log10_prefactor": 17.9}, {"step": "Cu(hfac)(vtms)* + H* → Cu(vtms)* + Hhfac*", "note": "Its top is the highest of several saddles.", "rev-vdW-DF2": [0.4, 0.88, 4.7, 6.2, 7.3], "r²SCAN+rVV10": [0.72, 1.07, 2.7, 4.6, 5.9], "optB88-vdW": [0.51, 0.93, 4.1, 5.7, 6.9], "RPBE": [-0.31, 0.8, 5.5, 6.9, 7.9], "bonds_at_the_saddle": "Cu–O 2.01 Å, O–H 1.31 Å", "log10_prefactor": 14.0}], "(CH3)3CNH2*": [{"step": "(CH3)3CNH2* → (CH3)3CNH2(g)", "rev-vdW-DF2": [0.9, 0.9, 8.1, 9.6, 10.6], "r²SCAN+rVV10": [1.12, 1.12, 5.8, 7.7, 9.0], "optB88-vdW": [0.99, 0.99, 7.2, 8.8, 10.0], "RPBE": [-0.03, 0.0, 13.0, 13.1, 13.1], "log10_prefactor": 17.6}, {"step": "(CH3)3CNH2* → CH3C(CH2)(CH3)NH2* + H*", "values": "as above"}], "vtms*": [{"step": "vtms* → vtms(g)", "values": "as above"}, {"step": "vtms* → Si(CH3)3* + CH2CH*", "rev-vdW-DF2": [0.44, 0.88, 2.6, 4.2, 5.4], "r²SCAN+rVV10": [0.26, 0.8, 3.5, 5.0, 6.0], "optB88-vdW": [0.54, 0.97, 1.7, 3.5, 4.7], "RPBE": [0.67, 1.17, -0.5, 1.6, 3.2], "bonds_at_the_saddle": "C–Si 2.49 Å", "log10_prefactor": 12.0}, {"step": "vtms* → Si(CH3)2(CHCH2)* + CH3*", "rev-vdW-DF2": [0.35, 1.42, -2.9, -0.3, 1.5], "r²SCAN+rVV10": [0.13, 1.32, -1.9, 0.6, 2.3], "optB88-vdW": [0.47, 1.54, -4.2, -1.4, 0.6], "RPBE": [0.72, 1.84, -7.4, -4.0, -1.7], "bonds_at_the_saddle": "Si–C 2.25 Å", "log10_prefactor": 12.2}], "hfac*": [{"step": "hfac* → CF2C(O)CHC(CF3)O* + F*", "values": "as above"}, {"step": "hfac* → CF3C(O)CC(CF3)O* + H*", "rev-vdW-DF2": [0.37, 1.15, 1.7, 3.6, 4.9], "r²SCAN+rVV10": [0.22, 1.15, 1.8, 3.6, 4.9], "optB88-vdW": [0.46, 1.26, 0.6, 2.6, 4.1], "RPBE": [0.62, 1.3, 0.2, 2.3, 3.8], "bonds_at_the_saddle": "C–H 1.70 Å", "log10_prefactor": 13.7}]}, "the_precursor_alone": {"gases_given_off_less_taken_up_per_nm2": {"Cu(hfac)(vtms)(g)": -3.3, "vtms(g)": 3.3, "HF(g)": 2.0, "Cu(hfac)2(g)": 0.3, "C2H2(g)": 0.24, "Hhfac(g)": 0.067, "H2(g)": 0.0099}, "left_on_each_nm2": {"CF3C(O)CC(CF3)O*": 2.1, "CCO*": 1.1}, "one_of_its_routes": "Cu(hfac)(vtms)(g) → 1/2 Cu(s) + 1/2 Cu(hfac)2(g) + vtms(g)", "steps": [{"step": "Cu(hfac)(vtms)(g) → Cu(hfac)(vtms)*", "values": "as above"}, {"step": "Cu(hfac)(vtms)* → Cu(vtms)* + hfac*", "values": "as above"}, {"step": "Cu(vtms)* → Cu* + vtms*", "values": "as above"}, {"step": "Cu* + hfac* → Cu(hfac)*", "times": "1/2", "rev-vdW-DF2": [-0.62, 0.06, 11.7, 11.8, 11.9], "r²SCAN+rVV10": [-0.56, 0.12, 11.2, 11.4, 11.5], "optB88-vdW": [-0.59, 0.04, 12.0, 12.1, 12.1], "RPBE": [-1.07, 0.0, 12.4, 12.4, 12.4], "bonds_at_the_saddle": "Cu–O 3.89 Å", "log10_prefactor": 12.4}, {"step": "Cu(hfac)* + hfac* → Cu(hfac)2*", "times": "1/2", "rev-vdW-DF2": [-0.04, 0.06, 11.8, 11.9, 12.0], "r²SCAN+rVV10": [0.01, 0.12, 11.1, 11.3, 11.5], "optB88-vdW": [-0.16, 0.0, 13.0, 12.9, 12.8], "RPBE": [0.17, 0.21, 10.1, 10.5, 10.8], "bonds_at_the_saddle": "Cu–O 2.46 Å", "log10_prefactor": 12.4}, {"step": "Cu(hfac)2* → Cu(hfac)2(g)", "times": "1/2", "rev-vdW-DF2": [1.65, 1.65, 0.3, 3.3, 5.3], "r²SCAN+rVV10": [2.08, 2.08, -4.2, -0.5, 2.1], "optB88-vdW": [2.04, 2.04, -3.8, -0.1, 2.4], "RPBE": [-0.42, 0.0, 13.0, 13.1, 13.1], "log10_prefactor": 17.8}, {"step": "vtms* → vtms(g)", "values": "as above"}, {"step": "Cu* → Cu(s)", "times": "1/2", "values": "as above"}]}, "by_thermodynamics": {"Cu(hfac)(vtms)": {"reaction": "Cu(hfac)(vtms)(g) → SiO2(s) + Cu(s) + 33/4 C(s) + 7/4 CH4(g) + 6 HF(g)", "electronic energy, and free energy at 200, 300 and 400 °C with each gas at 1 bar, in eV": {"rev-vdW-DF2": [-8.85, -13.02, -13.82, -14.61], "r²SCAN+rVV10": [-8.83, -13.0, -13.8, -14.59], "optB88-vdW": [-8.92, -13.08, -13.89, -14.68], "RPBE": [-7.66, -11.83, -12.64, -13.43]}}, "(CH3)3CNH2": {"reaction": "(CH3)3CNH2(g) → 5/4 C(s) + 1/2 N2(g) + 11/4 CH4(g)", "electronic energy, and free energy at 200, 300 and 400 °C with each gas at 1 bar, in eV": {"rev-vdW-DF2": [-0.53, -2.19, -2.48, -2.77], "r²SCAN+rVV10": [-0.49, -2.15, -2.44, -2.73], "optB88-vdW": [-0.62, -2.29, -2.58, -2.87], "RPBE": [-0.92, -2.58, -2.88, -3.17]}}}, "decomposition_in_the_gas": {"method": "Single points in Gaussian bases in our DFT code, on PBE0-D3(BJ) structures, for the single steps that a search with the learned potential OrbMol-v2 found likeliest. Saddles have transition-state theory's rates, and bonds that break without one a ceiling, from rejoining at every collision. Surfaces, chains and routes of several steps aren't counted, and can be far faster. Against 5 measured rates of silanes' and aluminium alkyls' eliminations at high pressure, the rates were off by a mean factor of 18.1 in ωB97M-V, 19.8 in PBE0-D3(BJ) and 86.0 in r²SCAN-D4. So ωB97M-V missed our pass mark (tenfold, with differences under 50% off and 85% right in sign). No transition metal's rate was checked, nor the slowing at low pressure. These rates aren't in the simulation.", "Cu(hfac)(vtms)": {"fastest_at_400_°C": "Cu(hfac)(vtms) → Cu(hfac) + vtms", "log10 of a ceiling on the calculated channels' forward rate per second at 200, 300 and 400 °C": {"ωB97M-V": [1.1, 4.4, 6.4], "PBE0-D3(BJ)": [-0.4, 3.1, 5.6], "r²SCAN-D4": [-4.1, 0.1, 3.0], "ωB97M(2)": [-2.0, 1.8, 4.5], "CCSD(T)": [-1.2, 2.4, 5.0]}}, "(CH3)3CNH2": {"fastest_at_400_°C": "(CH3)3CNH2 → CH3C(CH3)NH2 + CH3", "log10 of a ceiling on the calculated channels' forward rate per second at 200, 300 and 400 °C": {"ωB97M-V": [-17.9, -11.6, -7.0], "PBE0-D3(BJ)": [-16.1, -9.9, -5.6], "r²SCAN-D4": [-13.8, -7.9, -3.9], "ωB97M(2)": [-18.6, -12.3, -7.6], "CCSD(T)": [-18.3, -11.8, -7.1]}}}}, "simulated_growth": {"RPBE": {"at_400_°C_where_the_cycles_give_no_growth": {"left_on_each_nm2": {}}}}, "one_simulated_cycle": {"about": "Only the largest amounts are given.", "doses": [{"dose": "Cu(hfac)(vtms)", "gases_given_off_less_taken_up": {}, "left_after_its_purge": {"CF3C(O)CC(CF3)O*": 2.1, "F*": 1.3, "CCO*": 1.1}}, {"dose": "(CH3)3CNH2", "gases_given_off_less_taken_up": {}, "left_after_its_purge": {"CF3C(O)CC(CF3)O*": 2.1, "F*": 1.3, "CCO*": 1.1}}]}}